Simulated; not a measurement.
{"fragment": "BO", "formula": "BO", "face": "NiAl(110)", "about": "Part of a survey of atoms and small clusters of C, B, Si and P, some with N or O, which a precursor or co-reactant might leave in the thermal atomic layer deposition of NiAl on itself. The slab was cut from the crystal at rev-vdW-DF2's lattice (a = 2.881 Å), and is 6.2 Å thick, with its lowest 50% of atoms held and Al and Ni outermost. In rev-vdW-DF2 it had the lowest surface energy of 8 endings of 5 low-index faces that aren't polar, each in its smallest cell, at chemical potentials midway between those of the film's equilibria with its two neighbouring solids. In rev-vdW-DF2's tests of this slab with Cl, CO and an adatom, a finer k-mesh than the energies' moved an energy of adsorption by up to 0.02 eV (1.2%), a wider cell (where the site was the same) by 0.01 eV (1.1%), and more held layers by 0.04 eV (2.9%), where the percentages are of those energies' mean size.", "method": "Plane-wave PAW DFT. rev-vdW-DF2 made the structures and vibrations, from starts that learned potentials proposed, and r²SCAN+rVV10, optB88-vdW and RPBE are single points on those structures. optB88-vdW is close kin to rev-vdW-DF2, so their agreement shows little, and RPBE has no dispersion, so it binds large fragments too weakly. A star marks what is adsorbed. Each fragment is alone in its cell on a clean face, where a film that grows is crowded and rough. Energies are electronic, with no zero-point energy unless they say so. The slab is Al32Ni32, with its lowest 32 atoms held, in a cell of 0.94 nm² by 22.5 Å, with a dipole correction. Its k-mesh is 2×2 shifted for structures and 3×3 for energies, which are extrapolated from a Gaussian smearing of 0.2 eV. Each energy had a search for lower electronic states. rev-vdW-DF2's also tested for a magnet, and the other methods have spin only where it found one. Free molecules and solids were relaxed in rev-vdW-DF2 too, in cells and meshes of their own, and each method has one cutoff for them and the slab. Atoms count as bonded within 1.22 times the sum of their covalent radii plus 0.1 Å, and hollows of different stacking aren't told apart. Wavenumbers are with the slab held still, so by the reduced mass the stretch of a bond to one of its atoms is too low, by up to about half where that atom is much the lighter.", "search": "The learned potential PET-MAD relaxed 40 starts, which were made by docking it at random sites. It then tried 16 changes to the lowest. Another learned potential relaxed 48 more starts. DFT relaxed 5 of the proposed structures.", "known_errors": ["Against 9 binding energies of H, O and small molecules on Ru, Rh and Ir, derived from measurements, the mean absolute error was 0.33 eV (29% of the mean size) in rev-vdW-DF2, 0.49 (43%) in r²SCAN+rVV10, 0.33 (29%) in optB88-vdW and 0.29 (25%) in RPBE. In rev-vdW-DF2, all of them were too strong. RPBE's error is mostly that of NH₃ and two alkanes, which it binds too weakly or not at all. In rev-vdW-DF2, 7 differences between them of over 0.2 eV (0.61 on average) were 25% off, and 100% had the right sign. So rev-vdW-DF2 missed our pass mark (0.2 eV and 25%, with differences under 50% off and 85% right in sign). Trends between faces are barely tested. No measured case had a halogen, a precursor or a large ligand, or was on Mo or a compound.", "No measured case had B, Si, P, a bare cluster or a C–C scission, and the error in an energy of formation grows with each atom.", "A random 75 early fragments were searched again, about three times as hard and from another seed. In rev-vdW-DF2 that found a state over 0.1 eV lower (3% of a mean formation energy) in 6 of them, by at most 0.8 eV. The larger ones among them had had about 50 to 65 starts on PET-MAD, where later ones have 112."], "formation_energy_eV": {"reaction": "BH3(g) + H2O(g) → BO* + 2.5 H2(g)", "rev-vdW-DF2": -1.85, "r²SCAN+rVV10": -1.89, "optB88-vdW": -1.84, "RPBE": -1.3, "range": "0.59 eV, 34% of their mean size (0.05 eV without RPBE)", "signs": "agree"}, "in_rev-vdW-DF2": {"bonded": "B to 2 Al and 2 Ni; O to 1 Al", "bonds_to_the_slab_Å": {"B1–Ni(s)": [2.01, 2.01], "B1–Al(s)": [2.26, 2.59], "O2–Al(s)": [1.95]}, "own_bonds_Å": {"B1–O2": 1.29}, "bader_charge_e": -0.82, "bader_charges_e": {"B1": 0.73, "O2": -1.55}, "work_function_eV": {"clean": 4.89, "with_it": 5.07}, "d_band_centre_of_the_bonded_atoms_when_clean_eV": -1.53, "largest_move_of_a_slab_atom_Å": 0.3, "poses_and_their_eV_above_it_on_the_structures_mesh": [["B to 2 Al and 2 Ni; O to 1 Al", 0.0], ["B to 2 Al and 2 Ni", 0.06]], "structure_Å": "B1 0.00 0.00 1.22; O2 0.89 -0.62 1.93; Al(s) -1.88 1.34 0.04; Al(s) 1.66 -1.17 0.22; Ni(s) -1.03 -0.98 -0.20; Ni(s) 0.58 1.30 -0.20"}, "run_times": ["a search for a fragment's poses with the learned potential PET-MAD (66 atoms): 143 s on 16 vCPUs (AMD EPYC).", "relaxations with a learned potential, and not DFT (66 atoms): 8 s on one shared H100.", "rev-vdW-DF2 relaxation of a slab, 6 runs (64 to 66 atoms): 23 to 163 s each on 16 vCPUs (AMD EPYC, Intel Xeon).", "rev-vdW-DF2 single point on a slab, with a search for lower electronic states, 4 runs (64 to 66 atoms): 11 to 550 s each on 16 vCPUs (AMD EPYC, Intel Xeon).", "r²SCAN+rVV10 single point on a slab, with a search for lower electronic states, 2 runs (64 to 66 atoms): 71 s each on 16 vCPUs (AMD EPYC).", "optB88-vdW single point on a slab, with a search for lower electronic states, 2 runs (64 to 66 atoms): 18 to 44 s each on 16 vCPUs (AMD EPYC).", "RPBE single point on a slab, with a search for lower electronic states, 2 runs (64 to 66 atoms): 17 to 24 s each on 16 vCPUs (AMD EPYC).", "rev-vdW-DF2 force constants of an adsorbate by finite differences in the DFT code (66 atoms): 104 s on 16 vCPUs (AMD EPYC)."]}